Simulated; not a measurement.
{"formula": "Ag2ZnI4", "space_group": "Pmn2_1", "property": "piezoelectric response", "method": {"name": "r²SCAN+rVV10, from the Berry phases and stresses of strained cells, the Born charges and the vibrations at Γ, at 0 K, with the response to a field in r²SCAN", "program": "dft", "known_error": "In our tests of r²SCAN on three crystals like wurtzite, d₃₃ was 2 to 20% from the measured one, and a soft crystal's coefficients, or those whose electrons' and atoms' parts largely cancel, can be much further off."}, "notes": ["The coefficients are the independent ones of one domain, in Voigt's notation, with x along a and y in the plane of a and b. e is for a held strain, and d for a free crystal. Both change sign in the inverted crystal.", "The values leave out spin–orbit coupling.", "The remaining notes are on the crystal's structure and ground state.", "r²SCAN+rVV10 puts Cu's and Ag's filled d levels too high, so such a compound's gap is typically 1 to 2 eV too narrow, and can close.", "With spin–orbit coupling a gap in r²SCAN+rVV10 is usually too narrow, so it needn't be nearer the real one than the gap without."], "values": {"largest_longitudinal_e_C_per_m2": 0.17, "largest_longitudinal_d_pC_per_N": 10.1, "largest_shear_d_pC_per_N": 20.6, "size_of_hydrostatic_d_pC_per_N": 4.4, "largest_longitudinal_g_mV_m_per_N": 179, "largest_thickness_coupling_k2_percent": 1.3, "largest_shear_thickness_coupling_k2_percent": 5.1, "largest_clamped_film_e31f_C_per_m2": 0.21, "largest_harvesting_figure_GPa": 0.79, "e_C_per_m2": {"e15": 0.11, "e24": 0.12, "e31": 0.16, "e32": 0.12, "e33": -0.17}, "d_pC_per_N": {"d15": 19.3, "d24": 20.6, "d31": 10.7, "d32": 2.6, "d33": -8.9}, "elastic_constants_GPa": {"C11": 21.1, "C12": 15.7, "C13": 12.3, "C22": 30.5, "C23": 14.6, "C33": 37.7, "C44": 5.9, "C55": 5.7, "C66": 5.2}}, "structure": {"cell": {"a": 8.817, "b": 7.617, "c": 7.245}, "sites": [["Ag", "4b", 0.2451, 0.1829, 0], ["Zn", "2a", 0, 0.6758, 0.0072], ["I", "2a", 0, 0.3639, 0.1619], ["I", "2a", 0, 0.6407, 0.6486], ["I", "4b", 0.2525, 0.8264, 0.1117]], "relaxed_in": "r²SCAN+rVV10", "starting_structure": "a calculated one from the Materials Project"}, "ground_state": {"method": "r²SCAN+rVV10", "program": "dft", "energy_above_hull_meV_per_atom": 7, "magnetic_order": "none"}, "notes_on_the_results": {"notes": ["The longitudinal e is largest in size along c, at −0.17 C/m². Of that, +0.32 comes from the electrons with the atoms held, and −0.49 from the atoms' shifts.", "A plate's most nearly longitudinal thickness vibration has a coupling k² of up to 1.3%, with the plate's normal along c. Along it, the static permittivity with the cell held is 6.3, and the stiffness against stretching is 38 GPa. A shear thickness vibration's k² is up to 5.1%, with the normal along (x, y, z) = (0.55, 0.00, 0.83). Its motion is along (x, y, z) = (0.93, 0.00, −0.36), with an e of 0.14 C/m² in size and a stiffness at zero field of 7.1 GPa. The static permittivity along that normal is 6.2.", "In a film that its substrate holds in the plane, the transverse coefficient e₃₁,f, which is the charge on its faces for a stretch in the plane, is up to 0.21 C/m² in size, with the film's normal along c. With that normal, e₃₁,f is +0.21 C/m² for a stretch along (x, y, z) = (1.00, 0.00, 0.00), against +0.18 for one across that. Of the +0.21, −0.27 comes from the electrons with the atoms held, and +0.48 from the atoms' shifts. The harvesting figure e₃₁,f²/ε is up to 0.79 GPa, with the normal along c, where the film's relative permittivity is 6.4.", "In size, the largest longitudinal d is 10.1 pC/N, along (x, y, z) = (0.86, 0.00, 0.51). The largest voltage coefficient g of a plate with electrodes on its faces, which is d over the free crystal's permittivity, both along its normal, is 179 mV m/N, along (x, y, z) = (0.87, 0.00, 0.50). The largest shear coefficient of any cut is 20.6 pC/N in size, with the field along b, and the shear in a plane that contains the field. The hydrostatic coefficient, which is the polarisation that an equal pressure on all sides gives, is 4.4 pC/N in size. For a field along the polar axis, in whichever sense gives the larger result, the least of the three principal strain coefficients is −8.9 pC/N."]}, "run_times": {"this_property": ["r²SCAN+rVV10 finite-difference Γ-point phonons with their ground state (14 atoms, 36 k-points): 2.4 min on 16 vCPUs (AMD EPYC).", "r²SCAN DFPT permittivity and Born charges with their ground state (14 atoms, 36 k-points, further k-points of its own for the field's response): 55 s on 16 vCPUs (AMD EPYC).", "r²SCAN+rVV10 single point with Berry-phase polarisation, 7 runs (14 atoms, 48 k-points): 48 to 69 s each on 4 vCPUs (AMD EPYC), summing to 6.3 min.", "Together these used 78 vCPU-minutes."]}}